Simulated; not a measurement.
{"formula": "CsKSeO3", "space_group": "P-3m1", "property": "effective masses", "method": {"name": "r²SCAN without spin–orbit coupling or phonons, as the bare bands' conductivity masses, averaged over each edge's carriers at 300 K", "program": "The DFT code and BoltzTraP2 26.3.1", "known_error": "We have no test on bands as narrow as its holes', whose masses depend strongly on the functional, and whose real carriers often hop as small polarons, while in our tests the electrons' masses of 12 semiconductors were 8% off HSE06's."}, "notes": ["A carrier's mass is the harmonic mean over directions.", "The distance to the next band is the least at one k-point, among the states within 0.1 eV of the edge.", "The remaining notes are on the crystal's structure and ground state.", "The gap in r²SCAN is typically 20 to 30% too narrow, by our tests."], "values": {"electron_mass_mₑ": 1.8, "electron_masses_by_direction_mₑ": {"in the ab plane": 1.5, "along c": 2.6}, "electron_density_of_states_mass_mₑ": 2.7, "effective_density_of_conduction_states_at_300_K_per_cm3": 1.1e+20, "conduction_bottom_at": "K", "distance_to_the_next_conduction_band_eV": 0.53, "hole_mass_mₑ": 4.1, "hole_masses_by_direction_mₑ": {"in the ab plane": 26, "along c": 1.5}, "hole_density_of_states_mass_mₑ": 11, "effective_density_of_valence_states_at_300_K_per_cm3": 9.1e+20, "valence_top_at": "A", "distance_to_the_next_valence_band_eV": 0.0}, "structure": {"cell": {"a": 6.283, "c": 7.406}, "sites": [["Cs", "2d", "1/3", "2/3", 0.1548], ["K", "1a", 0, 0, 0], ["K", "1b", 0, 0, 0.5], ["Se", "2d", "1/3", "2/3", 0.6659], ["O", "6i", 0.1914, 0.8086, 0.762]], "relaxed_in": "r²SCAN", "starting_structure": "a calculated one, made by putting other elements into a structure from the Materials Project or the Crystallography Open Database and relaxing it with the learned potential PET-OMat"}, "ground_state": {"method": "r²SCAN", "program": "dft", "energy_above_hull_meV_per_atom": 0, "magnetic_order": "none"}, "run_times": {"this_property": ["r²SCAN single point with band energies (12 atoms, 36 k-points, bands at 38 k-points): 11 s on 4 vCPUs (Intel Xeon).", "r²SCAN single point with band energies, 4 runs (12 atoms, 36 k-points): from 12 s (bands at 320 k-points) to 16 s (bands at 232 k-points) on 16 vCPUs (Intel Xeon), summing to 56 s.", "BoltzTraP2, band interpolation and Boltzmann transport (12 atoms, 5 bands, 467 irreducible k-points): 6 s on 4 vCPUs (AMD EPYC).", "Together these used 16 vCPU-minutes."]}}